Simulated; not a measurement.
{"formula": "Y4AgAl", "space_group": "P4/mmm", "property": "orbital make-up of the electronic states", "method": {"name": "r²SCAN, with Löwdin's projections of the states", "program": "our DFT code", "known_error": "In our tests on 61 crystals, our DFT code and VASP agreed within 0.05 eV on a centre and 1 point on a share nine times in ten, but another choice of orbitals often changes a share by 10 to 60% of itself, and typically moves a centre by 0.1 eV, or by 0.3 for an early metal's d and 0.7 for a metal's p."}, "notes": ["Our DFT code projects the states on free atoms' orbitals, made orthogonal by Löwdin's method, and our own script averages over energy, so counts and shares are approximate.", "A shell's centre is the mean energy of the middle 80% of its filled states, over all its element's atoms, and its marks are the means around their 10% and 90% points. Its count includes its share of the bonds, so a formally empty shell has one too.", "Energies are from the Fermi level, and states are counted down to −12 eV, or −17 for Y 4d and Al 3p. A shell may have gaps between its marks, so its centre is a mean and needn't be a level. Weight in a distant band can pull a mark far out, and the centre too.", "Densities of states are of both spins, and are converged to about 5%, except beside narrow peaks and in dips. Those at the Fermi level are averaged over about 0.1 eV, so beside a steep edge they take in its tail.", "The rest of the states lies in shells that aren't named, such as most elements' outer s, or in no orbital, as between the atoms. Most metals' empty p shells aren't projected on, so their neighbours' counts and shares take in part of that weight.", "The d shell of Y is wide enough to take in part of the neighbours' states, so its weight in the filled states and at the Fermi level can be too high.", "The remaining notes are on the crystal's structure and ground state.", "r²SCAN can give a metal moments that are too large, or that the real one lacks, and can choose the wrong order."], "caution": "The crystal's structure or ground state is in some doubt; see the notes after the results.", "values": {"filled_shells": {"Y 4d": {"electrons_per_atom": 2.1, "centre_eV": -1.32, "lower_mark_eV": -4.0, "upper_mark_eV": -0.3}, "Ag 4d": {"electrons_per_atom": 9.7, "centre_eV": -5.19, "lower_mark_eV": -5.5, "upper_mark_eV": -4.9}, "Al 3p": {"electrons_per_atom": 2.3, "centre_eV": -1.84, "lower_mark_eV": -4.1, "upper_mark_eV": -0.5}}, "states_at_the_fermi_level_per_eV_per_atom": 0.63, "mean_states_per_eV_per_atom_in_ranges_from_the_fermi_level": {"−1.5 to 0 eV": 0.84, "−0.3 to 0 eV": 0.66, "0 to 0.3 eV": 0.67, "0 to 1.5 eV": 0.88}, "shares_at_the_fermi_level_percent": {"Y 4d": 74, "Al 3p": 7, "Ag 4d": 1, "the rest": 18}, "states_at_the_fermi_level_per_eV_per_atom_of_its_element": {"Y 4d": 0.69, "Ag 4d": 0.054, "Al 3p": 0.27}}, "structure": {"cell": {"a": 3.651, "c": 12.145}, "sites": [["Y", "2g", 0, 0, 0.3523], ["Y", "2h", 0.5, 0.5, 0.1483], ["Ag", "1a", 0, 0, 0], ["Al", "1d", 0.5, 0.5, 0.5]], "relaxed_in": "r²SCAN", "starting_structure": "a calculated one from the Alexandria database"}, "ground_state": {"method": "r²SCAN", "program": "our DFT code", "energy_above_hull_meV_per_atom": 36, "magnetic_order": "antiferromagnetic", "kind_of_order_is_decided_in_this_method": false}, "notes_on_the_results": {"notes": ["Within 1.5 eV of the Fermi level the density of states, per eV and atom and averaged over about 0.1 eV, is highest (1.22) at −0.45 eV. It stays above half of that from −1.43 to +0.38 eV. Within 1.5 eV of the Fermi level it is lowest (0.46) at the lower end of that range.", "The remaining notes are on the crystal's structure and ground state.", "The magnetic order is undecided, since the lowest states are too close to rank with confidence."]}, "run_times": {"this_property": ["Our DFT code, r²SCAN single point with density of states (12 atoms, 300 k-points, 972-point k-mesh for the density of states, spin-polarised): 43 s on 16 vCPUs (AMD EPYC)."]}}